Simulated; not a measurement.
{"formula": "Ba3AgGa", "space_group": "C2/m", "property": "Bader charges", "method": {"name": "r²SCAN, with Bader's analysis of the density", "program": "our DFT code", "known_error": "In our tests on over 100 crystals, our DFT code's and VASP's mean charges of an element differed by 0.01 e in the median, and by about 0.3 e at most, in perchlorates, where our DFT code's match a calculation with all the electrons."}, "notes": ["Sites are numbered by element in the order of the structure's list, and are given only where an element's atoms differ by 0.05 e or more.", "A Bader charge is not an oxidation state: in a salt it's usually smaller, and in an alloy it also counts how the atoms share the space.", "Our own script averages the atoms' charges, and gives any maximum of the density on a bond between two like atoms of a non-metal or metalloid to those atoms.", "The remaining notes are on the crystal's structure and ground state.", "r²SCAN can give a metal moments that are too large, or that the real one lacks, and can choose the wrong order."], "caution": "Some of these results are doubtful; see the notes after them.", "structure": {"cell": {"a": 23.782, "b": 4.454, "c": 8.283, "beta": 99.82}, "sites": [["Ba", "4i", 0.0136, 0, 0.2491], ["Ba", "4i", 0.1831, 0, 0.1431], ["Ba", "4i", 0.359, 0, 0.3555], ["Ag", "4i", 0.4331, 0, -0.0023], ["Ga", "4i", 0.2444, 0, 0.5725]], "relaxed_in": "r²SCAN", "starting_structure": "a calculated one from the Alexandria database"}, "values": {"mean_charges_e": null}, "ground_state": {"method": "r²SCAN", "program": "our DFT code", "energy_above_hull_meV_per_atom": 43, "magnetic_order": "ferromagnetic", "kind_of_order_is_decided_in_this_method": false}, "notes_on_the_results": {"notes": ["A run for this analysis departs from the ground state's: a moment differs by 0.62 μB. So one of the two isn't converged, or they are in different states. For that reason its figures, which follow, don't count as the crystal's values.", "Bader charges, in e, as each element's mean: Ba +0.83, Ag −1.34 and Ga −1.15.", "Where an element's atoms differ, their charges by site are: Ba1 +0.60, Ba2 +1.01 and Ba3 +0.87.", "The atoms' regions have mean volumes, in Å³, of: Ba 43.4, Ag 45.8 and Ga 40.2."]}, "run_times": {"this_property": ["Our DFT code, r²SCAN single point with Bader charges (10 atoms, 225 k-points, spin-polarised): 16 min on 16 vCPUs (AMD EPYC)."]}}